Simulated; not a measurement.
{"formula": "SrCuAu4Zn2", "space_group": "R-3m", "property": "electric field gradients and quadrupole couplings", "method": {"name": "r²SCAN", "program": "dft", "known_error": "These runs use's own PAW data, which differ from the ground state's."}, "notes": ["The gradients are for atoms at rest. Vzz is the tensor's principal value of largest size. A coupling is the size of eQVzz/h, for the isotope's tabulated quadrupole moment Q (Stone, IAEA, INDC(NDS)-0833, 2021). A site's number counts its element's sites in the structure's order.", "Spin–orbit coupling is left out, which can move the gradients at and beside Au. In our tests it moved some heavy elements' by next to nothing, and Bi's in Bi₂Se₃ by over half."], "caution": "Some of these results are doubtful; see the notes after them.", "values": {"sites": {"Sr": {"Vzz_1e21_V_per_m2": -1.54, "asymmetry": 0.0, "isotope": "87Sr", "quadrupole_coupling_size_MHz": 11.3, "highest_NQR_line_MHz": 1.89}, "Cu": {"Vzz_1e21_V_per_m2": 0.36, "asymmetry": 0.0, "isotope": "63Cu", "quadrupole_coupling_size_MHz": 1.94, "highest_NQR_line_MHz": 0.969}, "Au1": {"Vzz_1e21_V_per_m2": 7.8, "asymmetry": 0.0, "Vzz_axis": "along c (towards a neighbouring Zn)", "isotope": "197Au", "quadrupole_coupling_size_MHz": 103, "highest_NQR_line_MHz": 51.6}, "Au2": {"Vzz_1e21_V_per_m2": 1.16, "asymmetry": 0.0, "Vzz_axis": "along c (towards a neighbouring Cu)", "isotope": "197Au", "quadrupole_coupling_size_MHz": 15.3, "highest_NQR_line_MHz": 7.65}, "Zn": {"Vzz_1e21_V_per_m2": 3.67, "asymmetry": 0.0, "isotope": "67Zn", "quadrupole_coupling_size_MHz": 10.8, "highest_NQR_line_MHz": 3.25}}}, "structure": {"cell": {"a": 4.392, "c": 27.576}, "sites": [["Sr", "3a", 0, 0, 0], ["Cu", "3b", 0, 0, 0.5], ["Au", "6c", 0, 0, 0.1347], ["Au", "6c", 0, 0, 0.4061], ["Zn", "6c", 0, 0, 0.2355]], "relaxed_in": "r²SCAN", "starting_structure": "a calculated one from the Alexandria database"}, "ground_state": {"method": "r²SCAN", "program": "dft", "energy_above_hull_meV_per_atom": 95, "magnetic_order": "none"}, "notes_on_the_results": {"notes": ["At Au2, a coarser mesh of k-points changes the gradient by 13%.", "By Löwdin's projections in the DFT code, Au1's d orbitals hold 9.78 electrons, and dxy + dx²−y² − (dxz + dyz)/2 − dz² is 0.00, with z along the axis of Vzz; Au2's d orbitals hold 9.74 electrons, and dxy + dx²−y² − (dxz + dyz)/2 − dz² is −0.02, with z along the axis of Vzz. These counts move charge from anions to cations, so they compare only between sites with like neighbours, and to about 0.03 electron. A positive imbalance makes Vzz more positive, but uneven p orbitals, which aren't counted, often outweigh it.", "The gradient at Au1 and Au2 is less sure than the known error says. Those of linear gold(I) were 11 to 38% too small, and those of square-planar gold(III) up to 1.9 mm/s off, most of all where the measured one is near zero.", "At Sr, Cu and Zn, a coarser mesh of k-points may change the gradient by up to a quarter, or by 0.04 × 10²¹ V/m² where it is small."]}, "run_times": {"this_property": ["r²SCAN single point with electric field gradients (8 atoms, 2,700 k-points): 2.3 min on 4 vCPUs (Intel Xeon).", "r²SCAN single point with electric field gradients on a coarser k-mesh as a check (8 atoms, 1,350 k-points): 62 s on 4 vCPUs (Intel Xeon).", "r²SCAN single point (8 atoms, 722 k-points): 61 s on 4 vCPUs (Intel Xeon).", "Together these used 18 vCPU-minutes."]}}